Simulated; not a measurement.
{"property": "capture of carriers at a defect's level", "host": "monoclinic HfO₂", "formula": "HfO2", "space_group": "P2_1/c", "defect": "Lu on a site of Hf", "symbol": "Lu_Hf", "level": "(0/-1)", "series": ["Capture at the levels of Lu_Hf in monoclinic HfO₂", "Capture at the (0/-1) level of Lu_Hf in monoclinic HfO₂, alone and with a neighbouring defect", "Capture at the (0/-1) level of defects on a site of Hf in monoclinic HfO₂", "Capture at the (0/-1) level of Lu on a cation's site, in several hosts"], "method": "Every value is calculated by DFT, and not measured, in our plane-wave PAW DFT code. Each is under its method's name: the screened hybrid HSE06; DD-r²SCAN, which is r²SCAN with a share of 1/ε∞ = 0.22 of unscreened exact exchange; the middle-range hybrid HISS; or plain r²SCAN, whose gap is too narrow. The cell has 144 sites, on r²SCAN's lattice, with one mean-value k-point and smooth cutoffs centred on 510 eV (HSE06 and HISS) and 540 eV (DD-r²SCAN and r²SCAN). Each charge's start came from a search of many sites, shapes and spins in r²SCAN and HSE06, on an earlier build. HSE06 relaxed those starts. To find two states that a downhill path joins, one charge's structure is then given the other charge and relaxed. Each method relaxed both states at those spins, and followed each along the line through the minima, with closed shells kept unpolarised. Lower electronic states were searched for at both minima's structures, and not at the other points. The points take a looser SCF tolerance than the default, which moved a test's energy by under 0.2 meV. Where the carrier leaves its orbital on the defect, the difference of the two curves is extended as a straight line. Levels have Kumagai and Oba's correction (Phys. Rev. B 89, 195205), and count from that method's own band edges. The ions beyond the cell are added, as a second vibration that a point charge displaces, to the relaxation energies, Huang–Rhys factors, light, barriers and cross-sections. Cross-sections follow Alkauskas, Yan and Van de Walle (Phys. Rev. B 90, 075202), on each method's anharmonic curves. All take HSE06's electron–phonon coupling with the bands within 26 meV of the edge, uncorrected for the cell's charge, and a point charge's Sommerfeld factor at HSE06's harmonic mean mass. That analysis is by our own code. There is no spin–orbit coupling, dispersion term, vibrational entropy or narrowing of the gap by vibrations.", "lab_check": {"result": "This kind missed most of the marks that were set before it was compared with measurements. Only its levels passed. The figures are HSE06's, mostly for Si, Ge and GaN, and no gate oxide or silicon nitride was checked.", "levels": "Passed in HSE06 and DD-r²SCAN, and missed in the other two. 55 of 57 were found, and missed by 0.13 eV on average (10% of the gap), and by up to 0.67. DD-r²SCAN's missed by 0.13, HISS's by 0.18 and r²SCAN's by 0.28. Differences within a host missed by 0.14 eV, which is 90% of their mean size, though those over 0.2 eV had the right sign in 93% of pairs. The only three in oxides (Ga₂O₃ and ZnO) were all about 0.4 eV too shallow (34 to 71% of their depth). HSE06's gaps of GaN and AlN are 8% too narrow, and the other hybrids' 5 to 16% too wide. Oxides' gaps may be further off.", "relaxation_energies": "Missed. 20 were too large by 0.17 eV on average (53% of the measured mean), as an offset and not a factor, and the other hybrids' were larger still. In GaN about 0.07 eV of that comes from how the measured ones are defined. Changes within a host were good to 28%, and those over 0.1 eV had the right sign in 96% of pairs. Ten phonon energies were 37% too low, largely as they leave out the ions beyond the cell.", "light": "Missed. All 16 energies were too low, by 0.45 eV on average (17%; DD-r²SCAN's missed by 12% and HISS's by 11%) and by up to 1.3 in ZnO, though changes over 0.2 eV within a host all had the right sign. Ten widths in GaN were within 11% on average, but their order was unreliable.", "cross_sections": "Missed badly. 30 of 44 got a value. The 16 that release under three times their relaxation energy were off by a median factor of 10, and by up to 10⁵. The other 14 were off by a median factor of about 6,000, and by up to 10¹⁰ or more, nearly all too low, as were all 7 at attractive centres.", "barriers": "Missed. The cross-sections' own had a value for only 11, which missed by 0.02 eV on average, or as much as their size. Of the 16 classical barriers on the curves, 8 were under 0.1 eV, and the rest were 0.12 to 2.3 eV. So a high barrier or a small cross-section here doesn't show that the real capture is slow."}, "known_error": "A random sample, of 69 levels of 25 defects, was repeated in HSE06 in a cell about twice as large, at one k-point. In gaps over 2 eV the levels moved by 0.3% of the gap on average, the relaxation energies by 1.5% of their mean and the barriers by 5% of theirs. In narrower gaps those were 1.3%, 7% and 27%, the last mostly in a few cases. Cross-sections typically moved under twofold, but at worst by over 10⁵ (in Ge). By the later, fuller set of those repeats, about one in nine distances between the minima, and one in seven Huang–Rhys factors, moved by 10% or more. Searching 26 crossings in all coordinates changed their barriers by about 20% of their mean, and lowered 5 by over 0.1 eV. In a small cell, VASP's HSE06 repeated 172 sums of the two relaxation energies to 0.3% of their mean in the wider gaps, and to 0.5% in the narrower. In one more it ended in another electronic state, and was 55% higher. A barrier that rests on an extended curve is rough. Searching 61 defects again, with three times the random moves, found a lower state at 7 of their 183 stable charges (4%).", "definitions": "Q is the mass-weighted distance along the straight line from the higher charge's minimum (x = 0) to the lower's (x = 1). A charge's relaxation energy is its energy at the other's structure above its own minimum. Its phonon energy is from the cell's curvature along Q about that minimum, and its Huang–Rhys factor counts the phonons in its relaxation. A barrier on the curves is the least classical energy at which the two states meet, with the carrier at its band's edge. Tunnelling or a crossing off the line can make a real activation energy far lower, and a repulsive centre's field adds to it. Marcus's is (released − λ)²/4λ, for the mean relaxation energy λ, where the two are within twofold. A capture is inverted if it releases more than the final charge's relaxation energy. Light's energies are vertical ones, between the level and that band's edge. They're given where they lie in the gap and both charges keep the carrier on the defect, and don't show that it glows. A width is at half height, for a Gaussian. It takes one vibration along the line for all those in the cell, and so is narrower than they would give wherever soft and stiff ones both take part. A cross-section is for direct capture by many phonons alone, into one final structure, and is the coefficient over √(3kT/m), with the density-of-states mass. It leaves out capture through excited or hydrogen-like states, other vibrations, Auger capture and light, so a real one can be far larger. The carrier is taken to be in its band, though many oxides trap holes by themselves. A host's atom between the sites, with an empty site beside it, has sometimes just swung aside by about 1 Å, with its bonds whole. A small v is a vacancy.", "notes_with_values_in_HSE06_unless_they_name_another_method": ["In this host HSE06 traps a hole with no defect, about 0.11 eV from its band's edge. So a defect binds one only by as much as its level is deeper than that.", "Some of these results are doubtful; see the notes after them."], "band_gap_eV": {"HSE06": 5.72, "DD-r²SCAN": 6.58, "HISS": 6.58, "r²SCAN": 4.59}, "level_above_valence_band_eV": {"HSE06": 0.51, "DD-r²SCAN": 0.99, "HISS": 1.03}, "distance_between_the_minima_u½Å": {"HSE06": 3.12, "DD-r²SCAN": 3.29, "HISS": 3.41}, "longest_move_of_an_atom_Å": {"HSE06": 0.16, "DD-r²SCAN": 0.16, "HISS": 0.17}, "part_of_each_relaxation_energy_from_ions_beyond_the_cell_eV": 0.28, "states": [{"charge": 0, "net_spin_μB": 1, "structure_in_HSE06": "One Lu lies on a 7-fold site of Hf, with 7 O at 2.14 to 2.32 Å.", "relaxation_is_a_rough_one_from_an_extended_curve_in": "HSE06, DD-r²SCAN and HISS", "relaxation_energy_eV": {"HSE06": 0.97, "DD-r²SCAN": 1.04, "HISS": 1.3}, "phonon_energy_meV": {"HSE06": 25, "DD-r²SCAN": 27, "HISS": 28}, "Huang_Rhys_factor": {"HSE06": 30.0, "DD-r²SCAN": 32.0, "HISS": 40.0}}, {"charge": -1, "net_spin_μB": 0, "structure_in_HSE06": "One Lu lies on a 7-fold site of Hf, with 7 O at 2.14 to 2.33 Å.", "relaxation_energy_eV": {"HSE06": 1.22, "DD-r²SCAN": 1.33, "HISS": 1.43}, "phonon_energy_meV": {"HSE06": 29, "DD-r²SCAN": 29, "HISS": 30}, "Huang_Rhys_factor": {"HSE06": 35.0, "DD-r²SCAN": 39.0, "HISS": 42.0}}], "electron_capture": {"reaction": "Lu_Hf(0) + e⁻ → Lu_Hf(-1)", "centre": "neutral", "energy_released_eV": {"HSE06": 5.21, "DD-r²SCAN": 5.59, "HISS": 5.55}, "barrier_on_the_curves_eV": {"HSE06": "over 2.5", "DD-r²SCAN": "over 2.5", "HISS": "over 2.5"}, "Marcus's_barrier_eV": {"HSE06": "over 2.5", "DD-r²SCAN": "over 2.5", "HISS": "over 2.5"}, "emitted_light_eV": {"HSE06": 3.99, "DD-r²SCAN": 4.26, "HISS": 4.12}, "its_width_at_0_K_eV": {"HSE06": 0.54, "DD-r²SCAN": 0.54, "HISS": 0.55}, "doubts_on_the_cross_section": "In HSE06 the capture releases over three times its relaxation energy, where one vibration gives far too little, and other routes usually take over. The coupling along the line is very weak, as it is where symmetry forbids it, so other vibrations, or a band just past the edge, may carry the capture.", "direct_multiphonon_cross_section_at_300_K_cm²": {"HSE06": "under 1e-24", "DD-r²SCAN": "under 1e-24", "HISS": "under 1e-24"}, "in_HSE06": {"coupling_eV_per_u½Å": 0.0022, "coupling_taken_at": "Lu_Hf(0)", "Sommerfeld_factor_at_300_K": 1.0}}, "hole_capture": {"reaction": "Lu_Hf(-1) + h⁺ → Lu_Hf(0)", "centre": "attractive", "energy_released_eV": {"HSE06": 0.51, "DD-r²SCAN": 0.99, "HISS": 1.03}, "barrier_rests_on_an_extended_curve_in": "HSE06, DD-r²SCAN and HISS", "barrier_on_the_curves_eV": {"HSE06": 0.06, "DD-r²SCAN": 0.0, "HISS": 0.02}, "Marcus's_barrier_eV": {"HSE06": 0.08, "DD-r²SCAN": 0.01, "HISS": 0.02}, "absorbed_light_that_frees_the_carrier_eV": {"HSE06": 1.73, "DD-r²SCAN": 2.32, "HISS": 2.45}, "doubts_on_the_cross_section": "A value over 1.4e-14 cm² passes what s-wave scattering allows at 300 K, so it only shows that the capture is very fast.", "direct_multiphonon_cross_section_at_300_K_cm²": {"HSE06": 2.7e-13, "DD-r²SCAN": 3e-12, "HISS": 1.4e-12}, "its_range_among_the_hybrids_in_decades": 1.0, "in_HSE06": {"coupling_eV_per_u½Å": 0.067, "coupling_taken_at": "Lu_Hf(0)", "Sommerfeld_factor_at_300_K": 15.0, "coefficient_at_300_K_cm³_per_s": 1.8e-06, "cross_section_cm²": {"150 K": 3e-13, "450 K": 2.5e-13}, "its_activation_energy_near_300_K_eV": 0.0}}, "agreement_between_methods": {"the_level_lies": {"in the gap's lower half": "HSE06, DD-r²SCAN and HISS"}, "the_lower_barrier_on_the_curves_is": {"the hole's": "HSE06, DD-r²SCAN and HISS"}, "the_electron's_capture_is": {"inverted": "HSE06, DD-r²SCAN and HISS"}, "the_hole's_capture_is": {"not inverted": "HSE06, DD-r²SCAN and HISS"}, "range_of_λ_among_the_hybrids_as_percent_of_its_mean": 22}, "atoms_in_HSE06": {"orbital_that_takes_the_carrier": "By Löwdin's projections at x = 0.5 and one k-point, which can make like atoms differ, it has 54% on O5 (mostly p), 9% on O9 (mostly p) and 7% on O8 (mostly p), and 6% on the half of the atoms that is furthest from the defect.", "bonds_and_near_distances_that_change_most_Å_from_0_to_-1": ["Hf1–O5 2.217 → 2.079", "Hf2–O5 2.114 → 1.994", "O10–Hf2 2.170 → 2.267", "O5–Lu1 2.238 → 2.144", "O11–Hf2 2.080 → 2.171", "O3–Lu1 2.226 → 2.309"], "columns": "atom | place at x = 0, in Å from the defect's middle | move to x = 1, in Å | moments at x = 0 and 1, in μB | Bader charges likewise", "nearest_atoms": ["Lu1 | 0.00 0.00 0.00 | 0.06 -0.07 -0.03 | 0.01 0.00 | 2.24 2.23", "O1 | 1.89 0.97 0.25 | -0.01 0.05 0.04 | 0.03 0.00 | -1.36 -1.37", "O2 | -0.65 1.46 -1.50 | 0.02 -0.02 0.00 | 0.00 0.00 | -1.41 -1.41", "O3 | -1.09 1.52 1.21 | 0.01 0.00 -0.01 | 0.00 0.00 | -1.41 -1.41", "O4 | 0.84 -0.80 1.91 | -0.01 0.03 0.04 | 0.02 0.00 | -1.35 -1.36", "O5 | 1.32 -1.64 -0.76 | -0.06 -0.04 -0.02 | 0.74 0.00 | -0.86 -1.36", "O6 | -1.57 -1.25 1.01 | 0.01 -0.01 0.00 | 0.00 0.00 | -1.42 -1.42", "O7 | -1.06 -1.18 -1.70 | -0.05 0.00 -0.01 | 0.00 0.00 | -1.41 -1.41", "Hf1 | 0.47 -2.30 -2.69 | 0.04 0.05 0.07 | 0.00 0.00 | 2.77 2.77", "O8 | 1.66 -0.75 -3.28 | 0.02 0.01 -0.08 | 0.06 0.00 | -1.34 -1.36", "Hf2 | 3.10 -2.75 -0.47 | -0.14 0.06 -0.01 | 0.00 0.00 | 2.75 2.76", "O9 | 1.76 -4.10 0.26 | 0.04 -0.12 -0.01 | 0.07 0.00 | -1.33 -1.36", "O10 | 4.12 -3.75 1.17 | -0.02 0.02 0.01 | 0.00 0.00 | -1.41 -1.41", "O11 | 4.58 -3.83 -1.45 | -0.03 0.02 0.00 | 0.00 0.00 | -1.40 -1.41"]}, "curves_in_HSE06": {"columns": "x | Q in u½Å | the cell's energy in eV above its own minimum, of Lu_Hf(0) | of Lu_Hf(-1). Brackets mark a point that the curve leaves out, as one charge's electrons are changing their state there or before it, and a dash one that wasn't obtained.", "points": ["-1.77 | -5.51 | 2.601 | 6.660", "-1.31 | -4.07 | 1.402 | 4.698", "-0.86 | -2.69 | 0.607 | 3.131", "-0.45 | -1.40 | 0.159 | 1.924", "0.00 | 0.00 | 0.000 | 0.939", "0.25 | 0.78 | 0.045 | 0.535", "0.50 | 1.56 | 0.165 | 0.242", "0.75 | 2.34 | (0.299) | 0.061", "1.00 | 3.12 | (0.355) | 0.000", "1.38 | 4.30 | (0.509) | 0.147", "1.76 | 5.49 | (0.951) | 0.611", "2.14 | 6.67 | (1.724) | 1.413", "2.53 | 7.87 | (2.895) | 2.615"]}, "host_crystal": {"primitive_cell_Å": ["5.1136 0.0000 -0.0068", "0.0000 5.1816 0.0000", "-0.8647 0.0000 5.2237"], "supercell_matrix": [[-1, 2, -1], [1, 2, 1], [2, -1, -1]], "nearest_image_Å": 12.4, "means_over_directions_in_r²SCAN": {"optical_permittivity": 4.55, "static_permittivity": 17.6, "mean_longitudinal_optical_phonon_meV": 83}, "masses_of_one_band_and_valley_in_HSE06": {"electron": {"density_of_states": 1.6, "harmonic_mean": 1.3}, "hole": {"density_of_states": 3.1, "harmonic_mean": 2.7}}}, "notes_on_the_results": {"notes_with_values_in_HSE06_unless_they_name_another_method": ["The search for starts, in HSE06 or r²SCAN, met a state a little under its own lowest Lu_Hf(0), at this charge or another, in which the host had rearranged further or another defect had formed. That state wasn't taken as a start.", "In r²SCAN a carrier spread over the cell on relaxing, so there are no values.", "With no defect, this host traps two holes in HSE06 as an O–O bond, and this level is little deeper than that, if at all. "]}, "run_times": ["HSE06 relaxation and search for lower electronic states in our DFT code, 3 runs (144 atoms): 35 to 49 s each on one H200.", "HSE06 in our DFT code: both charges' relaxations, the points of both curves, and the searches for lower electronic states (144 atoms): 300 s on one H200.", "HSE06 relaxation of the perfect supercell, and band edges in the primitive cell, in our DFT code (144 atoms): 19 s on one H200.", "HSE06 electron–phonon couplings with the band edges in our DFT code (144 atoms): 123 s on one H200.", "DD-r²SCAN in our DFT code: both charges' relaxations, the points of both curves, and the searches for lower electronic states (144 atoms): 295 s on one H200.", "DD-r²SCAN relaxation of the perfect supercell, and band edges in the primitive cell, in our DFT code (144 atoms): 17 s on one H200.", "HISS in our DFT code: both charges' relaxations, the points of both curves, and the searches for lower electronic states (144 atoms): 329 s on one H200.", "HISS relaxation of the perfect supercell, and band edges in the primitive cell, in our DFT code (144 atoms): 49 s on one H200.", "r²SCAN in our DFT code: both charges' relaxations, the points of both curves, and the searches for lower electronic states (144 atoms): 632 s on 32 vCPUs (AMD EPYC).", "r²SCAN relaxation of the perfect supercell, and band edges in the primitive cell, in our DFT code (144 atoms): 20 s on 32 vCPUs (AMD EPYC)."]}